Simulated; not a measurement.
{"formula": "Y3Ga5ZrO14", "space_group": "P321", "property": "large polarons", "method": {"name": "r²SCAN, by Fröhlich's model and Feynman's solution of it, from the band masses, the Born charges and the vibrations at Γ", "program": "dft", "known_error": "In our tests on six simple semiconductors and halides, the electrons' coupling lay within 20% of the value that follows from measurements in five (listed by Devreese, arXiv:cond-mat/0004497) and was half of it in CuCl (whose measured phonon we took from memory), and holes, edges of d or f bands and compounds of Pb, Bi or Po weren't tested."}, "notes": ["The remaining notes are on the crystal's structure and ground state.", "The gap in r²SCAN is typically 20 to 30% too narrow, by our tests."], "caution": "Some of these results are doubtful; see the notes after them.", "structure": {"cell": {"a": 8.015, "c": 5.097}, "sites": [["Y", "3e", 0.4256, 0, 0], ["Ga", "2d", "1/3", "2/3", 0.4641], ["Ga", "3f", 0.7533, 0, 0.5], ["Zr", "1a", 0, 0, 0], ["O", "2d", "1/3", "2/3", 0.8182], ["O", "6g", 0.072, 0.2333, 0.7507], ["O", "6g", 0.1338, 0.6718, 0.2873]], "relaxed_in": "r²SCAN", "starting_structure": "a guess, made by putting other elements into another crystal's structure, and relaxing or resizing it with learned potentials"}, "values": {"electron_frohlich_coupling": null, "electron_polaron_binding_meV": null, "electron_polaron_mass_m_e": null, "hole_frohlich_coupling": null, "hole_polaron_binding_meV": null, "hole_polaron_mass_m_e": null, "mean_longitudinal_polar_phonon_meV": null}, "ground_state": {"method": "r²SCAN", "program": "dft", "energy_above_hull_meV_per_atom": 80, "magnetic_order": "none"}, "notes_on_the_results": {"notes": ["A vibration at Γ is imaginary, at 46i cm⁻¹, so the crystal would distort. That vibration's kinetic energy is 65% O and 32% Y. The model can't be solved with that vibration. ε∞, which doesn't depend on the vibrations, is 3.80."]}, "run_times": {"this_property": ["r²SCAN DFPT Γ-point phonons, permittivity and Born charges with their ground state (23 atoms, 36 k-points, further k-points of its own for the field's response): 93 s on 16 vCPUs (Intel Xeon).", "r²SCAN single point with band energies, 2 runs (23 atoms, 36 k-points): 16 s (bands at 56 k-points) and 39 s (bands at 196 k-points) on 16 vCPUs (Intel Xeon).", "r²SCAN single point with band energies, 3 runs (23 atoms, 36 k-points): from 6 s (bands at 4 k-points) to 7 s (bands at 9 k-points) on 4 vCPUs (AMD EPYC), summing to 20 s.", "Together these used 41 vCPU-minutes."]}}